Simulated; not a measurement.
{"formula": "La6As3P2S", "space_group": "C2/m", "property": "Bader charges", "method": {"name": "r²SCAN+rVV10, with Bader's analysis of the density", "program": "our DFT code", "known_error": "In our tests on over 100 crystals, our DFT code's and VASP's mean charges of an element differed by 0.01 e in the median, and by about 0.3 e at most, in perchlorates, where our DFT code's match a calculation with all the electrons."}, "notes": ["A Bader charge is not an oxidation state: in a salt it's usually smaller, and in an alloy it also counts how the atoms share the space.", "Our own script averages the atoms' charges, and gives any maximum of the density on a bond between two like atoms of a non-metal or metalloid to those atoms.", "Electrons between the atoms, as in an electride, count as an atom's unless the density has a maximum there."], "structure": {"cell": {"a": 18.732, "b": 4.305, "c": 8.6, "beta": 103.2}, "sites": [["La", "4i", 0.1669, 0, 0.5874], ["La", "4i", 0.1682, 0, 0.0804], ["La", "4i", 0.4987, 0, 0.2485], ["As", "2a", 0, 0, 0], ["As", "4i", 0.3344, 0, 0.6657], ["P", "4i", 0.3346, 0, 0.1689], ["S", "2c", 0, 0, 0.5]], "relaxed_in": "r²SCAN+rVV10", "starting_structure": "a calculated one from the Alexandria database"}, "values": {"mean_charges_e": {"La": 1.68, "As": -1.7, "P": -1.77, "S": -1.44}, "mean_basin_volumes_Å3": {"La": 22.7, "As": 34.8, "P": 33.1, "S": 30.5}}, "ground_state": {"method": "r²SCAN+rVV10", "program": "our DFT code", "energy_above_hull_meV_per_atom": 7, "magnetic_order": "none"}, "run_times": {"this_property": ["Our DFT code, r²SCAN+rVV10 single point with Bader charges (12 atoms, 288 k-points): 28 s on 16 vCPUs (AMD EPYC)."]}}